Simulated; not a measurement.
{"formula": "La2AgBi", "space_group": "P4/mmm", "property": "Bader charges", "method": {"name": "r²SCAN+rVV10, with Bader's analysis of the density", "program": "our DFT code", "known_error": "In our tests on over 100 crystals, our DFT code's and VASP's mean charges of an element differed by 0.01 e in the median, and by about 0.3 e at most, in perchlorates, where our DFT code's match a calculation with all the electrons."}, "notes": ["A Bader charge is not an oxidation state: in a salt it's usually smaller, and in an alloy it also counts how the atoms share the space.", "Our own script averages the atoms' charges, and gives any maximum of the density on a bond between two like atoms of a non-metal or metalloid to those atoms.", "Electrons between the atoms, as in an electride, count as an atom's unless the density has a maximum there.", "The values leave out spin–orbit coupling."], "caution": "The crystal's structure or ground state is in some doubt; see the notes after the results.", "values": {"mean_charges_e": {"La": 1.23, "Ag": -1.03, "Bi": -1.43}, "mean_basin_volumes_Å3": {"La": 25.6, "Ag": 30.1, "Bi": 38.0}}, "structure": {"cell": {"a": 5.333, "c": 4.19}, "sites": [["La", "2e", 0, 0.5, 0.5], ["Ag", "1a", 0, 0, 0], ["Bi", "1c", 0.5, 0.5, 0]], "relaxed_in": "r²SCAN+rVV10", "starting_structure": "a calculated one from the Alexandria database"}, "ground_state": {"method": "r²SCAN+rVV10", "program": "our DFT code", "energy_above_hull_meV_per_atom": 112, "magnetic_order": "ferromagnetic", "kind_of_order_is_decided_in_this_method": false}, "notes_on_the_results": {"notes": ["The remaining notes are on the crystal's structure and ground state.", "The magnetic order is undecided, since the lowest states are too close to rank with confidence. DFT often gives a metal weak moments that the real one lacks, so this one's may not be real."]}, "run_times": {"this_property": ["Our DFT code, r²SCAN+rVV10 single point with Bader charges (4 atoms, 1,936 k-points, spin-polarised): 23 s on 16 vCPUs (Intel Xeon)."]}}